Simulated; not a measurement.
{"formula": "BP", "space_group": "F-43m", "property": "sound speeds, the Debye temperature, and rough estimates of the thermal conductivity", "method": {"name": "Christoffel's equation for sound, starting from the crystal as relaxed in LAK", "program": "VASP 6.6.1", "run_in": "LAK", "by_quantity": ["Debye temperature, longitudinal speed of sound, transverse speed of sound: LAK, from the elastic constants"], "in_general": "The elastic constants, from strained cells in the ground state's own method, give the speeds and the Debye temperature. Cahill's model gives the conductivity of a glass, and Slack's formula a rough one for the crystal, with no scattering calculated and the anharmonicity guessed from Poisson's ratio. In our test on 51 measured crystals, with r²SCAN's elastic constants, Slack's was typically off by a factor of 2.6, either way. The ground state's own program gives the stresses. Our own scripts fit the elastic constants to them, and apply the published formulas."}, "structure": {"cell": {"a": 4.557}, "sites": [["B", "4a", 0, 0, 0], ["P", "4c", 0.25, 0.25, 0.25]], "relaxed_in": "LAK", "starting_structure": "a measured one from the Crystallography Open Database"}, "values": {"longitudinal_sound_speed_of_a_polycrystal_in_km/s": 11.8, "shear_sound_speed_of_a_polycrystal_in_km/s": 7.86, "Debye_mean_of_the_sound_speeds_in_km/s": 8.58, "highest_sound_speed_in_any_direction_in_km/s": 12.23, "lowest_sound_speed_in_any_direction_in_km/s": 7.2, "acoustic_impedance_of_a_polycrystal_in_MRayl": 34.6, "Debye_temperature_from_the_elastic_constants_in_K": 1121, "least_lattice_thermal_conductivity_at_300_K_by_Cahill's_model_in_W/(m_K)": 1.65, "lattice_thermal_conductivity_at_300_K_by_Slack's_formula_in_W/(m_K)": 506.7}, "notes_on_the_results": {"notes": ["Sound, from the elastic constants by VASP's LAK: in a polycrystal 11.80 km/s lengthwise and 7.86 in shear, from a bulk modulus of 167 GPa, a shear modulus of 181 GPa and a density of 2.93 g/cm³. Its acoustic impedance is 34.6 MRayl.", "The three waves' speeds in km/s are 11.22, 8.34 and 8.34 along a. Over all directions they range from 7.20 to 12.23.", "Debye temperature: 1121 K, from a mean speed of 8.58 km/s, which is over the single crystal's directions and weights the slowest waves most.", "Cahill's model gives 1.65 W/(m K) at 300 K for the conductivity that its lattice would have as a glass, which is roughly the least that it could have.", "Slack's formula gives 510 W/(m K) at 300 K, for 2 atoms in the primitive cell and a Grüneisen parameter of 0.97, which is only guessed from Poisson's ratio, 0.10. No scattering of phonons was calculated."]}, "run_times": {"this_calculation": ["The learned potential PET-OMat, finite-difference Hessian to precondition DFT's relaxation, 2 runs (2 atoms): 8 to 9 s each on 4 vCPUs (AMD EPYC).", "VASP, LAK relaxation in a fixed cell for the elastic constants, 2 runs (2 atoms, 9×9×9 k-mesh, 3 steps): 26 to 28 s each on 4 vCPUs (AMD EPYC).", "Together these used 4.7 vCPU-minutes."]}}